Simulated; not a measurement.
{"formula": "SbAs3Te6", "space_group": "P2_1/m", "property": "refractive index and optical absorption", "method": {"name": "r²SCAN+rVV10 by independent particles, moved to HSE06's gap, without excitons, local fields, phonons or spin–orbit coupling", "program": "dft", "known_error": "In our tests on 54 crystals with direct gaps over 1.2 eV, it missed the refractive index measured below the gap by 3% on average, while Abbe numbers were about a quarter too high, and absorption near the edge was often only half the measured."}, "notes": ["Local fields would lower the index and the absorption most for light polarised perpendicular to its chains. If p, d or f levels of Sb and Te form a band edge, spin–orbit coupling mixes them, which can brighten a weak or forbidden transition, though not one that parity forbids, and can shrink the spread between polarisations.", "Coordinates of k are in the reciprocal axes of the conventional cell.", "The remaining notes are on the crystal's structure and ground state.", "Without spin–orbit coupling, a narrow gap in r²SCAN+rVV10 of a compound of Sb, Te, Hg or Tl can be too wide as well as too narrow."], "caution": "Some of these results are doubtful; see the notes after them.", "values": {"refractive_index_at_long_wavelengths": 5.01, "electronic_permittivity": 25.1, "refractive_index_at_589_nm": 5.33, "refractive_index_at_589_nm_by_polarisation": {"along b": 4.74, "at 34° from c": 5.21, "at 51° from a": 6.21}, "birefringence_at_long_wavelengths": 1.232, "birefringence_at_589_nm": 1.464, "abbe_number": null, "onset_of_direct_absorption_at_1_per_μm_eV": 0.82, "onset_above_band_gap_eV": 0.16, "onset_of_direct_absorption_at_10_per_μm_eV": 1.17, "direct_absorption_at_589_nm_per_μm": 72, "efficiency_of_an_ideal_solar_cell_0.5_μm_thick_by_direct_absorption_percent": 19.4}, "structure": {"cell": {"a": 12.136, "b": 4.08, "c": 13.205, "beta": 106.78}, "sites": [["Sb", "2e", 0.1647, 0.25, 0.4679], ["As", "2e", 0.363, 0.25, 0.9466], ["As", "2e", 0.583, 0.25, 0.6301], ["As", "2e", 0.9167, 0.25, 0.1557], ["Te", "2e", -0.0016, 0.25, 0.6368], ["Te", "2e", 0.1361, 0.25, 0.9863], ["Te", "2e", 0.2552, 0.25, 0.2878], ["Te", "2e", 0.5699, 0.25, 0.8961], ["Te", "2e", 0.612, 0.25, 0.4407], ["Te", "2e", 0.7276, 0.25, 0.214]], "relaxed_in": "r²SCAN+rVV10", "starting_structure": "a calculated one from the Alexandria database"}, "ground_state": {"method": "r²SCAN+rVV10", "program": "dft", "energy_above_hull_meV_per_atom": 31, "magnetic_order": "none"}, "notes_on_the_results": {"notes": ["Every transition is moved up by 0.22 eV, which makes the least direct gap 0.76 eV, as in HSE06. The band gap in HSE06 is 0.67 eV, and without phonons nothing is absorbed between the two.", "The transition across r²SCAN+rVV10's least direct gap, at a point near k = (0.05, 0, 0.25), is weak: its Kane energy 2|p|²/m is 0.89 eV, as a mean over polarisations. The first transition at that point whose mean Kane energy is 1 eV or more lies 0.29 eV higher.", "Some polarisation reaches 1 per μm at 0.77 eV, and at 1.01 eV all of them do, a spread of 0.24 eV. The first polarisation lies at 29° from a and the last at 11° from c, 89° apart.", "Up to 8 eV, the mean ε₂, smoothed, has a peak of 36 at 2.1 eV.", "Light of 589 nm lies above the direct gap, so the index there is the real part of a complex one, which we haven't tested and which can change fast with the wavelength. The mean index doesn't rise from 656 nm to 486, where it is 5.69 and 4.09, so it has no Abbe number.", "Sunlight (AM1.5G) offers 61.1 mA/cm² above the band gap of 0.67 eV, of which a film 500 nm thick on a mirror, with no reflection at its front, absorbs 54.1 by direct transitions. With only the radiative loss of a perfect absorber with that gap, a film's efficiency would be 19.4%.", "Spin–orbit coupling, which is left out, narrows the least direct gap by 0.18 eV, and may move the onsets by as much.", "The onsets share the error of HSE06's gap. In our tests on 27 semiconductors to which it gave under 1 eV, HSE06 missed the measured gap by 0.2 eV on average.", "The remaining notes are on the crystal's structure and ground state.", "The ground state's band edges weren't searched for again with spin–orbit coupling, so its gap with that may be too wide."]}, "run_times": {"this_property": ["HSE06 single point with band energies (20 atoms, 30 k-points, bands at 8 k-points): 70 s on 32 vCPUs (AMD EPYC).", "r²SCAN+rVV10 single point with independent-particle optics, 2 runs (20 atoms, 56 k-points): 35 s (1 k-point for the optics, 33 empty bands) and 28 min (109 empty bands) on 16 vCPUs (AMD EPYC).", "Together these used 8.2 vCPU-hours."]}}